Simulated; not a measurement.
{"formula": "K6IBr5", "space_group": "C2/m", "property": "spin–orbit splittings at the band edges", "method": {"name": "r²SCAN with spin–orbit coupling", "program": "dft", "known_error": "In our tests on 11 semiconductors with no atom heavier than tellurium, r²SCAN's split-off energies were typically 5% under the measured ones (in Carrier and Wei, arXiv:cond-mat/0403409), while its gaps are usually too narrow, and its spin splittings have had only one test against measurement (Sakano et al., arXiv:1205.3005)."}, "notes": ["The bands, and so the gap, were made self-consistent with spin–orbit coupling, with no atom moved.", "The crystal has an inversion, which with time reversal keeps every level twofold, so no band's spins are split.", "The remaining notes are on the crystal's structure and ground state.", "The gap of a halide in r²SCAN+rVV10 is typically 25 to 35% too narrow, by our tests.", "With spin–orbit coupling a gap in r²SCAN+rVV10 is usually too narrow, so it needn't be nearer the real one than the gap without."], "structure": {"cell": {"a": 8.112, "b": 14.046, "c": 8.109, "beta": 109.51}, "sites": [["K", "4i", 0.2597, 0, 0.7445], ["K", "8j", 0.2421, 0.3275, 0.7441], ["I", "2a", 0, 0, 0], ["Br", "2d", 0, 0.5, 0.5], ["Br", "4g", 0, 0.3331, 0], ["Br", "4h", 0, 0.1636, 0.5]], "relaxed_in": "r²SCAN+rVV10", "starting_structure": "a calculated one from the Alexandria database"}, "values": {"r²SCAN_gap_without_the_coupling_eV": 4.88, "r²SCAN_gap_with_the_coupling_eV": 4.65, "valence_top_at": "Γ", "conduction_bottom_at": "Γ", "valence_spin_splitting_meV": 0, "valence_spin_splitting_coefficient_α_eV_Å": 0, "conduction_spin_splitting_meV": 0, "conduction_spin_splitting_coefficient_α_eV_Å": 0}, "ground_state": {"method": "r²SCAN+rVV10", "program": "dft", "energy_above_hull_meV_per_atom": 5, "magnetic_order": "none"}, "notes_on_the_results": {"notes": ["Without the coupling, the valence edge at Γ has three levels within 38 meV. With it, the second pair of levels there lies 18 meV lower than the first, and the third 598 meV lower. The closest fit to one threefold level has a split-off energy of 588 meV. That doesn't count as a value, since without the coupling another level lies 474 meV lower, and the coupling here may be strong enough to mingle the two.", "Without the coupling, the conduction edge isn't a threefold level that lies clear of the other bands, so it gets no split-off energy."]}, "run_times": {"this_property": ["r²SCAN single point, 2 runs (12 atoms): 8 s (3×3×3 k-mesh) and 15 s (96 k-points) on 4 vCPUs (Intel Xeon).", "r²SCAN single point with band energies (12 atoms, 3×3×3 k-mesh, bands at 75 k-points): 10 s on 16 vCPUs (Intel Xeon).", "r²SCAN single point with band energies (12 atoms, 3×3×3 k-mesh, bands at 5 k-points): 9 s on 4 vCPUs (Intel Xeon).", "r²SCAN+SOC single point with band energies (12 atoms, 3×3×3 k-mesh, with a search for the band edges over many further k-points): 17 s on 16 vCPUs (Intel Xeon).", "Together these used 9.3 vCPU-minutes."]}}